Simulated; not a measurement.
{"formula": "Hf2PdPt5", "space_group": "Pbam", "property": "electric field gradients and quadrupole couplings", "method": {"name": "r²SCAN", "program": "our DFT code", "known_error": "In our tests on 74 crystals, 83 quadrupole couplings of various elements lay typically 10% from the measured ones, and within 25% four times in five, though small ones can be far off."}, "notes": ["The gradients are for atoms at rest. Vzz is the tensor's principal value of largest size. A coupling is the size of eQVzz/h, for the isotope's tabulated quadrupole moment Q (Stone, IAEA, INDC(NDS)-0833, 2021). A site's number counts its element's sites in the structure's order.", "Spin–orbit coupling is left out, which can move the gradients at and beside Hf and Pt. In our tests it moved some heavy elements' by next to nothing, and Bi's in Bi₂Se₃ by over half.", "The gradient at Pd is what is left of large parts that cancel. In our repeats of gradients over 0.3 × 10²¹ V/m² that passed our other checks, our DFT code's and VASP's sizes differed by over a quarter at 3 of 36 sites of Pd and 12 of 55 of Pt."], "caution": "Some of these results are doubtful; see the notes after them.", "values": {"sites": {"Hf": {"Vzz_1e21_V_per_m2": -1.7, "asymmetry": 0.3, "Vzz_axis": "at 46° to its shortest bond (to Pt)", "isotope": "177Hf", "quadrupole_coupling_size_MHz": 139, "highest_NQR_line_MHz": 29.4}, "Pd": {"Vzz_1e21_V_per_m2": -6.3, "asymmetry": 0.05, "isotope": "105Pd", "quadrupole_coupling_size_MHz": 101, "highest_NQR_line_MHz": 30.2}, "Pt1": {"Vzz_1e21_V_per_m2": null}, "Pt2": {"Vzz_1e21_V_per_m2": null}, "Pt3": {"Vzz_1e21_V_per_m2": null}}}, "structure": {"cell": {"a": 5.654, "b": 11.314, "c": 4.009}, "sites": [["Hf", "4g", 0.2489, 0.3749, 0], ["Pd", "2b", 0, 0, 0.5], ["Pt", "2d", 0, 0.5, 0.5], ["Pt", "4g", 0.2489, 0.1243, 0], ["Pt", "4h", 0.0008, 0.7499, 0.5]], "relaxed_in": "r²SCAN", "starting_structure": "a calculated one from the Alexandria database"}, "ground_state": {"method": "r²SCAN", "program": "our DFT code", "energy_above_hull_meV_per_atom": 2, "magnetic_order": "none"}, "notes_on_the_results": {"notes": ["In 10²¹ V/m², Vzz comes out as −10.8 (asymmetry 0.36) at Pt1, −10.8 (asymmetry 0.22) at Pt2 and −9.78 (asymmetry 0.06) at Pt3. That isn't given as a value, since this run lacks the harder PAW data that we use for that element.", "At Hf, a coarser mesh of k-points changes the gradient by 6%.", "At Pd, a coarser mesh of k-points may change the gradient by up to a quarter, or by 0.04 × 10²¹ V/m² where it is small."]}, "run_times": {"this_property": ["Our DFT code, r²SCAN single point with electric field gradients, 2 runs (16 atoms): 26 s (704 k-points) and 30 s (378 k-points) on 16 vCPUs."]}}